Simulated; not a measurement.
{"formula": "HgCd(SeCN)4", "space_group": "I-4", "property": "refractive index and optical absorption", "method": {"name": "r²SCAN by independent particles, moved to HSE06's gap, without excitons, local fields, phonons or spin–orbit coupling", "program": "dft", "known_error": "In our tests on 54 crystals with direct gaps over 1.2 eV, it missed the refractive index measured below the gap by 3% on average, while Abbe numbers were about a quarter too high, and absorption near the edge was often only half the measured."}, "notes": ["Local fields, which are strong in a molecule or a molecular ion, would lower the index most along its bonds, and can halve the birefringence. If p, d or f levels of Hg form a band edge, spin–orbit coupling mixes them, which can brighten a weak or forbidden transition, though not one that parity forbids, and can shrink the spread between polarisations.", "The onsets share the error of HSE06's gap. In our tests on 150 semiconductors to which it gave 1 to 4 eV, HSE06 missed the measured gap by 0.3 eV on average, and was up to about 1 eV too narrow in ionic ones.", "The remaining notes are on the crystal's structure and ground state.", "The gap in r²SCAN is typically 20 to 30% too narrow, by our tests."], "values": {"refractive_index_at_long_wavelengths": 2.0, "electronic_permittivity": 4.01, "refractive_index_at_589_nm": 2.1, "refractive_index_at_589_nm_by_polarisation": {"across c": 2.17, "along c": 1.95}, "birefringence_at_long_wavelengths": 0.175, "birefringence_at_589_nm": 0.214, "abbe_number": 13, "onset_of_direct_absorption_at_1_per_μm_eV": 3.54, "onset_above_band_gap_eV": 0.29, "onset_of_direct_absorption_at_10_per_μm_eV": 3.65, "direct_absorption_at_589_nm_per_μm": 0, "efficiency_of_an_ideal_solar_cell_0.5_μm_thick_by_direct_absorption_percent": 1.1}, "structure": {"cell": {"a": 11.777, "c": 4.634}, "sites": [["Hg", "2a", 0, 0, 0], ["Cd", "2c", 0, 0.5, 0.25], ["C", "8g", 0.0777, 0.272, 0.872], ["N", "8g", 0.0488, 0.354, 0.9908], ["Se", "8g", 0.1239, 0.1476, 0.6812]], "relaxed_in": "r²SCAN", "starting_structure": "a calculated one from the Materials Project"}, "ground_state": {"method": "r²SCAN", "program": "dft", "energy_above_hull_meV_per_atom": 392, "magnetic_order": "none"}, "notes_on_the_results": {"notes": ["Every transition is moved up by 0.72 eV, which makes the least direct gap 3.48 eV, as in HSE06. The band gap in HSE06 is 3.25 eV, and without phonons nothing is absorbed between the two.", "The transition across r²SCAN's least direct gap, at Γ, is weak: its Kane energy 2|p|²/m is 0.18 eV, as a mean over polarisations (0.00 across c and 0.53 along c). The first transition at that point whose mean Kane energy is 1 eV or more lies 0.24 eV higher.", "Some polarisation reaches 1 per μm at 3.50 eV, and at 3.59 eV all of them do, a spread of 0.09 eV. By axis, it is first reached at 3.59 eV across c and 3.50 eV along c.", "Up to 10 eV, the mean ε₂, smoothed by 0.1 eV, has peaks of 3.4 at 3.9 eV, 5.6 at 4.5 eV and 6.6 at 5.9 eV."]}, "run_times": {"this_property": ["HSE06 single point with band energies (14 atoms, 45 k-points, bands at 6 k-points): 36 s on 16 vCPUs (AMD EPYC).", "r²SCAN single point with independent-particle optics (14 atoms, 48 k-points, 12-point k-mesh for the optics, 130 bands, k·p interpolation between the k-points): 57 s on 4 vCPUs (AMD EPYC).", "r²SCAN single point with independent-particle optics (14 atoms, 48 k-points, 1 k-point for the optics, 28 empty bands): 25 s on 4 vCPUs (AMD EPYC).", "Together these used 15 vCPU-minutes."]}}